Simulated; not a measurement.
{"formula": "SnO2", "space_group": "P4_2/mnm", "property": "point defect", "of": {"defect": "Y on Sn's site"}, "method": {"name": "HSE06 supercell at one k-point, with the atoms relaxed from where r²SCAN left them after a search in PBEsol, and corrected for its size, with r²SCAN's changes of energy in a larger supercell of 144 atoms", "program": "VASP 6.6.1, with our DFT code for the band gap and the permittivities, and pydefect 0.10.1 for the correction", "known_error": "Only two deep acceptors' levels were checked, which were 0.06 and 0.13 eV deeper than measured; it binds localised holes less deeply than our study in r²SCAN, by up to 2 eV in the widest gaps; those tests had no larger supercell and no relaxation in the hybrid. This method failed a later check on impurities of many sorts, though it would have passed without the cases in Ge. It missed 11 of 52 measured levels, and we allowed at most a fifth. With each missed one put at a band edge, it was off by 17% of the gap on average, and a guess of mid-gap by 24%. That leaves out 54 more, which it hadn't settled or hadn't been run for. Of the 33 in hosts other than Ge it missed 2, and was off by 9%, against that guess's 24%."}, "notes": ["Charges from +1 to −1 were calculated, in a supercell of 72 atoms whose images lie 9.5 Å apart. There, at one mean-value k-point, away from Γ, VASP relaxed twelve defect structures with PBEsol, and then, with r²SCAN, the best at each charge that the defect held. A relaxation stops, often at its first step in the second functional, once it is predicted to gain under 4 meV more in the first or 8 meV in the second, and that gain is counted. One that runs out of steps may have up to 50 meV left. The size correction (after Kumagai and Oba) uses a static permittivity of 9.6 to 11.9 by axis.", "This Y has no valence electron left to give once the defect's charge is −1, so at +1 the further holes are on the host's atoms. Only the nearest neighbours are listed, so longer bonds may be left out.", "The remaining notes are on the crystal's structure and ground state.", "The gap of an oxide of Zn, Cd, In or tetravalent Sn in r²SCAN is often half the real one."], "caution": "Some of these results are doubtful; see the notes after them.", "structure": {"cell": {"a": 4.76, "c": 3.201}, "sites": [["Sn", "2a", 0, 0, 0], ["O", "4f", 0.3059, 0.3059, 0]], "relaxed_in": "r²SCAN", "starting_structure": "a measured one from the Crystallography Open Database"}, "values": {"host_band_gap_eV": 2.84, "stable_charges": null, "transition_levels": [{"charges": "+1/0", "above_valence_band_eV": null, "below_conduction_band_eV": null}, {"charges": "0/-1", "above_valence_band_eV": null, "below_conduction_band_eV": null}]}, "ground_state": {"method": "r²SCAN", "program": "our DFT code", "energy_above_hull_meV_per_atom": 0, "magnetic_order": "none"}, "notes_on_the_results": {"notes": ["VASP then relaxed the perfect cell and three of the defect's structures in HSE06, on the same lattice. The perfect cell's atoms hardly moved. The valence-band top is the perfect cell's highest level, moved by r²SCAN's step from its k-point to the true top, and the gap of 2.8 eV is HSE06's by our DFT code. These values leave out spin–orbit coupling, which hardly changes the ground state's gap.", "With r²SCAN, VASP also relaxed the states that are stable or nearly so in a larger supercell, of 144 atoms whose images lie 13.5 Å apart, and corrected them likewise. That changed their energies by −0.04 eV at 0 and 0.00 eV at −1. HSE06 wasn't run in that cell, and its energies at those charges are given the same changes.", "As the Fermi level rises through the gap, the defect's charge seems to go from +1 to 0, then −1. (+1/0) isn't settled: at a charge of 0, the study in r²SCAN, with self-interaction taken out, traps its hole, and the hybrid binds it less than that study does, and by under 0.6 eV if at all, starting from a structure from that study. The charge of +1 may not be stable at all, since the state at a charge of 0 may lie lower. (0/−1) isn't settled: at a charge of 0, the study in r²SCAN, with self-interaction taken out, traps its hole, and the hybrid binds it less than that study does, and by under 0.6 eV if at all, starting from a structure from that study. Whatever that state's energy, the charges +1 and −1 cross 0.28 eV above the valence-band top and 2.56 eV below the conduction-band bottom, so the acceptor level is at least that deep.", "Counting from the valence-band top, the study from r²SCAN's energies, in the same gap, has (0/−1) at 0.87 eV. That study's energy at a charge of 0 isn't plain r²SCAN's, whose self-interaction tends to spread a carrier. The trapped hole's energy is taken from its orbital, as calculated in the same structure without that carrier.", "At a charge of −1, it has 6 O at 2.18 to 2.21 Å, where Sn had 6 O at 2.06 Å. At a charge of +1, it has 6 O at 2.08 to 2.35 Å, where Sn had 6 O at 2.06 Å, and lies 0.4 Å off the site, and one O atom has moved 1.1 Å off its site, and two O have formed a bond of 1.48 Å.", "The defect's own relaxation in HSE06 gained 0.04 eV at +1 and 0.00 eV at −1. With self-interaction taken out, the study in r²SCAN traps a hole 0.87 eV from the valence-band top, at a charge of 0. Methods can differ by half an eV or more on such a carrier, even on one structure.", "These further numbers aren't settled. A state at a charge of 0 isn't counted, since a carrier is bound less than in r²SCAN with its self-interaction taken out. If it is counted, then by HSE06's own states, at +1, 0 and −1, (+1/0) lies 0.04 eV above the valence-band top, and (0/−1) lies 0.52 eV above the valence-band top.", "No starting structure put a second hole into the first one's distortion, so a state with two may lie lower than any here, which would deepen its level or add one.", "HSE06 often makes so wide a gap too narrow, by a few tenths of an eV or, in the widest, by over 2 eV, so levels may lie further from one edge or both than is given, and one just inside the true gap may be missed.", "This defect has settled charges or levels only in r²SCAN, so no other functional confirms them. The defect wasn't calculated in DD-RSH-CAM.", "Across a series of dopants on Sn's site in this crystal, r²SCAN, HSE06 and DD-RSH-CAM only partly agree on the trend of the levels that all three give as values. Among 12 dopants, 15 pairs of those levels have the same charges and lie at least 5% of the gap apart in some functional, and all three put 10 of these pairs in the same order. That leaves out any level that one of them doesn't settle, on which they may agree less. On whether a dopant can turn positive, negative, both or neither anywhere in the gap, they agree for 8 of the 12 whose stable charges all three give."]}, "run_times": {"this_property": ["Our DFT code, r²SCAN single point (6 atoms, 175 k-points): 2 s on 4 vCPUs (AMD EPYC).", "Our DFT code, HSE06 single point (6 atoms, 175 k-points): 9 s on 16 vCPUs (AMD EPYC).", "Our DFT code, r²SCAN single point with band energies (6 atoms, 250 k-points, bands at 4 k-points): 5 s on 4 vCPUs (AMD EPYC).", "Our DFT code, r²SCAN DFPT Γ-point phonons, permittivity and Born charges with their ground state (6 atoms, 192 k-points, further k-points of its own for the field's response): 4 s on one H100 GPU.", "pydefect, finite-size charge corrections, 22 runs: 2 to 5 s each on 4 vCPUs (AMD EPYC), summing to 55 s.", "Its runs, timed or not, include those on the perfect crystal, and the semilocal search for the defect's structures."]}}